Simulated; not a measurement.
{"formula": "Rb3La2InS6", "space_group": "C2/m", "property": "refractive index and optical absorption", "method": {"name": "r²SCAN+rVV10 by independent particles, moved to HSE06's gap, without excitons, local fields, phonons or spin–orbit coupling", "program": "dft", "known_error": "In our tests on 54 crystals with direct gaps over 1.2 eV, it missed the refractive index measured below the gap by 3% on average, while Abbe numbers were about a quarter too high, and absorption near the edge was often only half the measured."}, "notes": ["r²SCAN+rVV10 misplaces the f levels of La, so the transitions from or to them are unreliable.", "The onsets share the error of HSE06's gap. In our tests on 150 semiconductors to which it gave 1 to 4 eV, HSE06 missed the measured gap by 0.3 eV on average, and was up to about 1 eV too narrow in ionic ones.", "The remaining notes are on the crystal's structure and ground state.", "The gap in r²SCAN+rVV10 is typically 20 to 30% too narrow, by our tests."], "values": {"refractive_index_at_long_wavelengths": 2.2, "electronic_permittivity": 4.82, "refractive_index_at_589_nm": 2.32, "refractive_index_at_589_nm_by_polarisation": {"perpendicular to the ab plane": 2.21, "along a": 2.38, "along b": 2.38}, "birefringence_at_long_wavelengths": 0.118, "birefringence_at_589_nm": 0.168, "abbe_number": 11, "onset_of_direct_absorption_at_1_per_μm_eV": 3.06, "onset_above_band_gap_eV": 0.1, "onset_of_direct_absorption_at_10_per_μm_eV": 3.27, "direct_absorption_at_589_nm_per_μm": 0, "efficiency_of_an_ideal_solar_cell_0.5_μm_thick_by_direct_absorption_percent": 3.8}, "structure": {"cell": {"a": 7.208, "b": 12.489, "c": 8.013, "beta": 107.53}, "sites": [["Rb", "2a", 0, 0, 0], ["Rb", "4g", 0, 0.3308, 0], ["La", "4h", 0, 0.1663, 0.5], ["In", "2d", 0, 0.5, 0.5], ["S", "4i", 0.2525, 0, 0.6983], ["S", "8j", 0.2227, 0.3431, 0.6971]], "relaxed_in": "r²SCAN+rVV10", "starting_structure": "a calculated one from the Alexandria database"}, "ground_state": {"method": "r²SCAN+rVV10", "program": "dft", "energy_above_hull_meV_per_atom": 63, "magnetic_order": "none"}, "notes_on_the_results": {"notes": ["Every transition is moved up by 0.55 eV, which makes the least direct gap 3.03 eV, as in HSE06. The band gap in HSE06 is 2.95 eV, and without phonons nothing is absorbed between the two.", "The transition across r²SCAN+rVV10's least direct gap, at Γ, is allowed: its Kane energy 2|p|²/m is 2.60 eV, as a mean over polarisations. That is summed over the 2 transitions within about 0.03 eV of the lowest.", "Some polarisation reaches 1 per μm at 3.04 eV, and at 3.22 eV all of them do, a spread of 0.18 eV. The first polarisation lies along a and the last perpendicular to the ab plane, 88° apart.", "Up to 10 eV, the mean ε₂, smoothed by 0.1 eV, has peaks of 3.5 at 3.4 eV, 7.0 at 5.3 eV, 7.4 at 7.2 eV and 7.2 at 7.8 eV.", "Sunlight (AM1.5G) offers 2.1 mA/cm² above the band gap of 2.95 eV, of which a film 500 nm thick on a mirror, with no reflection at its front, absorbs 1.6 by direct transitions. With only the radiative loss of a perfect absorber with that gap, a film's efficiency would be 3.8%."]}, "run_times": {"this_property": ["HSE06 single point with band energies (12 atoms, 30 k-points, bands at 7 k-points): 30 s on 16 vCPUs (Intel Xeon).", "r²SCAN+rVV10 single point with independent-particle optics (12 atoms, 48 k-points, 135 bands, k·p interpolation between the k-points): 1.9 min on 4 vCPUs (Intel Xeon).", "r²SCAN+rVV10 single point with independent-particle optics (12 atoms, 48 k-points, 1 k-point for the optics, 47 empty bands): 40 s on 4 vCPUs (Intel Xeon).", "Together these used 18 vCPU-minutes."]}}